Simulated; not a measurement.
{"formula": "Sr5ZrTi4O15", "space_group": "R-3m", "property": "electronic permittivity and Born charges", "method": {"name": "HSE06 perturbation theory, with the ions held, on the structure from r²SCAN", "program": "dft", "known_error": "In our tests of HSE06 on 19 crystals without moments, the electronic permittivity was typically 2% from the measured one, and at worst 35% too low."}, "notes": ["The indices and the reflectance, at normal incidence, hold well below the gap and above the vibrations, and the polarisability is by Clausius and Mossotti's relation. A single permittivity is a mean over directions, and the single index and the reflectance follow from the mean electronic permittivity. The principal indices are listed lowest first, and the birefringence is their spread.", "Tensors have x along a and y in the plane of a and b, and a Born tensor is that of the atom at its site's listed position, with a row for each direction of the field. An element's sites are numbered in the structure's order.", "The remaining notes are on the crystal's structure and ground state.", "The gap in r²SCAN is typically 20 to 30% too narrow, by our tests."], "caution": "Some of these results are doubtful; see the notes after them.", "values": {"electronic_permittivity": 4.82, "refractive_index": 2.2, "principal_refractive_indices": [2.195, 2.196, 2.196], "birefringence": 0.001, "reflectance_below_the_gap": 0.14, "electronic_polarisability_Å3_per_formula_unit": 41.4, "electronic_permittivity_tensor": [[4.82, 0, 0], [0, 4.82, 0], [0, 0, 4.82]], "born_charges_e": [{"site": "Sr1", "mean": 2.5, "tensor": [[2.54, 0, 0], [0, 2.54, 0], [0, 0, 2.41]]}, {"site": "Sr2", "mean": 2.56, "tensor": [[2.5, 0, 0], [0, 2.5, 0], [0, 0, 2.67]]}, {"site": "Sr3", "mean": 2.51, "tensor": [[2.56, 0, 0], [0, 2.56, 0], [0, 0, 2.42]]}, {"site": "Zr", "mean": 6.45, "tensor": [[6.21, 0, 0], [0, 6.21, 0], [0, 0, 6.93]]}, {"site": "Ti1", "mean": 6.64}, {"site": "Ti2", "mean": 6.74, "tensor": [[6.85, 0, 0], [0, 6.85, 0], [0, 0, 6.5]]}, {"site": "O1", "mean": -3.08, "tensor": [[-1.92, 0, 0], [0, -4.33, -1.61], [0, -1.6, -2.99]]}, {"site": "O2", "mean": -3.03, "tensor": [[-3.49, 0.9, -1.39], [0.9, -2.45, 0.8], [-1.4, 0.81, -3.15]]}, {"site": "O3", "mean": -3.08, "tensor": [[-3.72, 1.05, -1.41], [1.05, -2.51, 0.81], [-1.39, 0.8, -3.0]]}]}, "structure": {"cell": {"a": 5.588, "c": 34.314}, "sites": [["Sr", "3a", 0, 0, 0], ["Sr", "6c", 0, 0, 0.2027], ["Sr", "6c", 0, 0, 0.3979], ["Zr", "3b", 0, 0, 0.5], ["Ti", "6c", 0, 0, 0.0983], ["Ti", "6c", 0, 0, 0.3004], ["O", "9e", 0.5, 0, 0], ["O", "18h", 0.1617, 0.8383, 0.1312], ["O", "18h", 0.1658, 0.8342, 0.7321]], "relaxed_in": "r²SCAN", "starting_structure": "a calculated one from the Materials Project"}, "ground_state": {"method": "r²SCAN", "program": "dft", "energy_above_hull_meV_per_atom": 15, "magnetic_order": "none"}, "notes_on_the_results": {"notes": ["Those differ slightly, which adds to the error of any difference between the runs, and can by itself fail a check.", "The field's k-mesh was a little too coarse. So HSE06's response is corrected by two thirds of the change that r²SCAN shows from that mesh to a converged one, since HSE06's electronic permittivity changed by about that share in our tests. Uncorrected, the mean electronic permittivity is 4.78.", "The structure's stability wasn't tested in HSE06. In r²SCAN a vibration at Γ is imaginary, at 82i cm⁻¹.", "The remaining notes are on the crystal's structure and ground state.", "Only estimates put some other structures of this formula higher, so one may still be lower. They rest partly on a stored DFT result in the DFT code's r²SCAN+rVV10, shifted by a fit to the scale of the DFT code's r²SCAN, and partly on a structure that a learned potential relaxed, and DFT didn't."]}, "run_times": {"this_property": ["HSE06 single point (25 atoms, 16 k-points): 15 s on 16 vCPUs (AMD EPYC).", "HSE06 DFPT permittivity and Born charges with their ground state (25 atoms, 16 k-points): 13 min on 16 vCPUs (AMD EPYC).", "r²SCAN DFPT permittivity and Born charges with their ground state (25 atoms, 16 k-points): 80 s on 16 vCPUs (AMD EPYC).", "r²SCAN DFPT permittivity and Born charges with their ground state (25 atoms, 50 k-points, further k-points of its own for the field's response): 32 s on 16 vCPUs (AMD EPYC).", "Together these used 4.1 vCPU-hours."]}}